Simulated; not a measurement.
{"formula": "InSeS", "space_group": "P2_1/c", "property": "large polarons", "method": {"name": "r²SCAN+rVV10, by Fröhlich's model and Feynman's solution of it, from the band masses, the Born charges and the vibrations at Γ, with the response to a field in r²SCAN", "program": "dft", "known_error": "In our tests on six simple semiconductors and halides, the electrons' coupling lay within 20% of the value that follows from measurements in five (listed by Devreese, arXiv:cond-mat/0004497) and was half of it in CuCl (whose measured phonon we took from memory), and holes, edges of d or f bands and compounds of Pb, Bi or Po weren't tested."}, "notes": ["Spin–orbit coupling is left out. Where an edge is made of the levels of In or Se, other than s levels, it can change that carrier's mass severalfold, and the other values change with the mass.", "Masses are in electron masses, at the polar phonons' energy from each band edge, and α is the Fröhlich coupling. The model leaves out short-range forces, which can trap a carrier whatever its α.", "Here k is in the reciprocal vectors of the cell that is given.", "The remaining notes are on the crystal's structure and ground state.", "The gap in r²SCAN+rVV10 is typically 20 to 30% too narrow, by our tests."], "structure": {"cell": {"a": 5.402, "b": 8.576, "c": 6.69, "beta": 91.77}, "sites": [["In", "4e", 0.0271, 0.0781, 0.2452], ["Se", "4e", 0.3508, 0.5966, 0.5383], ["S", "4e", 0.1678, 0.1604, 0.5877]], "relaxed_in": "r²SCAN+rVV10", "starting_structure": "a calculated one from the Alexandria database"}, "values": {"electron_frohlich_coupling": 0.912, "electron_polaron_binding_meV": 26, "electron_polaron_mass_m_e": 0.58, "hole_frohlich_coupling": 1.54, "hole_polaron_binding_meV": 46, "hole_polaron_mass_m_e": 1.5, "mean_longitudinal_polar_phonon_meV": 29}, "ground_state": {"method": "r²SCAN+rVV10", "program": "dft", "energy_above_hull_meV_per_atom": 94, "magnetic_order": "none"}, "notes_on_the_results": {"notes": ["ε∞ is 7.30 and ε₀ is 12.1, and 1/ε∞ − 1/ε₀, as a mean over directions, is 0.0542. The longitudinal polar modes that screen most lie between 14 and 40 meV.", "Electrons, at a point near k = (0.19, 0.01, −0.05): the conductivity mass is 0.48, and α uses ⟨√m⟩² = 0.55. Summed over the polar modes, α is 0.91, and with a mean phonon of 29 meV the length √(ħ/2mω) is 15.6 Å. The polaron is bound by 26.4 meV, and its mass is 0.58. With the band's anisotropy, the coupling is taken to add to the polaron's mass as α = 1.07 would in a round band. By direction and band, the masses run from about 0.27 to 1.7 or more, so one mass stands for them only roughly.", "Holes, at the zone-boundary point k = (0.5, 0, 0): the conductivity mass is 0.92, and α uses ⟨√m⟩² = 1.6. Summed over the polar modes, α is 1.54, and with a mean phonon of 29 meV the length √(ħ/2mω) is 9.2 Å. The polaron is bound by 46.0 meV, and its mass is 1.5. With the band's anisotropy, the coupling is taken to add to the polaron's mass as α = 2.51 would in a round band. By direction and band, the masses run from about 0.32 to 6.9 or more, so one mass stands for them only roughly."]}, "run_times": {"this_property": ["r²SCAN+rVV10 finite-difference Γ-point phonons with their ground state (12 atoms, 48 k-points): 73 s on 16 vCPUs (AMD EPYC).", "r²SCAN DFPT permittivity and Born charges with their ground state (12 atoms, 48 k-points, further k-points of its own for the field's response): 29 s on 16 vCPUs (AMD EPYC).", "r²SCAN+rVV10 single point with band energies, 2 runs (12 atoms, 36 k-points): 9 s (bands at 105 k-points) and 15 s (bands at 393 k-points) on 16 vCPUs (AMD EPYC).", "r²SCAN+rVV10 single point with band energies (12 atoms, 36 k-points, bands at 1 k-point): 7 s on 4 vCPUs (AMD EPYC).", "Together these used 34 vCPU-minutes."]}}